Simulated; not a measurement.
{"formula": "NiO", "space_group": "Fm-3m", "property": "the elastic constants, and the bulk, shear and Young's moduli", "method": {"name": "small strains, starting from the crystal as relaxed in rVV10", "program": "VASP 6.6.1", "run_in": "rVV10", "as_run": ["VASP strained the relaxed crystal, in rVV10."], "in_general": "The cell is strained slightly along each independent direction, its atoms are relaxed, and the elastic constants are read from the stresses, in the ground state's own method and magnetic order. The moduli are Hill's means for a dense polycrystal at 0 K. They say how a perfect crystal gives at first, and nothing of when it yields or breaks. Our DFT code, VASP or ABINIT gives the forces and stresses, and our own scripts fit the constants to them. Outside our DFT code they also relax the atoms, and they correct VASP's stress for its cutoff."}, "notes": ["VASP strained the relaxed crystal, in rVV10."], "structure": {"cell": {"a": 4.224}, "sites": [["Ni", "4a", 0, 0, 0], ["O", "4b", 0.5, 0.5, 0.5]], "relaxed_in": "rVV10", "starting_structure": "a measured one from the Crystallography Open Database"}, "values": {"bulk_modulus_in_GPa": 193, "shear_modulus_in_GPa": 77, "Young's_modulus_in_GPa": 204}, "notes_on_the_results": {"notes": ["Elastic constants in GPa (atoms relaxed under strains of about 1%, averaged over magnetic domains): C₁₁ = 337, C₁₂ = 120, C₄₄ = 61.1.", "A polycrystal, by Hill's mean: bulk modulus 193 GPa, shear modulus 76.9 GPa, Young's modulus 204 GPa, Poisson's ratio 0.32."]}, "run_times": {"this_calculation": ["The learned potential PET-OMat, finite-difference Hessian to precondition DFT's relaxation, 5 runs (4 atoms): 1 to 2 s each on 4 vCPUs (AMD EPYC), summing to 7 s.", "VASP, rVV10 relaxation in a fixed cell for the elastic constants, 5 runs (4 atoms, 500 k-points, spin-polarised, 1 step): 37 to 87 s each on 16 vCPUs (AMD EPYC), summing to 5.7 min.", "Together these used 91 vCPU-minutes."]}}